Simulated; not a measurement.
{"formula": "Sc4SnSbTe2", "space_group": "P2/m", "property": "electric field gradients and quadrupole couplings", "method": {"name": "r²SCAN+rVV10", "program": "dft", "known_error": "In our tests on 74 crystals, 83 quadrupole couplings of various elements lay typically 10% from the measured ones, and within 25% four times in five, though small ones can be far off."}, "notes": ["The gradients are for atoms at rest. Vzz is the tensor's principal value of largest size. A coupling is the size of eQVzz/h, for the isotope's tabulated quadrupole moment Q (Stone, IAEA, INDC(NDS)-0833, 2021). A site's number counts its element's sites in the structure's order.", "Spin–orbit coupling is left out, which can move the gradients at and beside Sn, Sb and Te. In our tests it moved some heavy elements' by next to nothing, and Bi's in Bi₂Se₃ by over half."], "caution": "Some of these results are doubtful; see the notes after them.", "structure": {"cell": {"a": 7.183, "b": 4.14, "c": 7.214, "beta": 109.28}, "sites": [["Sc", "2m", 0.2514, 0, 0.7631], ["Sc", "2n", 0.2433, 0.5, 0.2371], ["Sn", "1a", 0, 0, 0], ["Sb", "1e", 0.5, 0.5, 0], ["Te", "1f", 0, 0.5, 0.5], ["Te", "1g", 0.5, 0, 0.5]], "relaxed_in": "r²SCAN+rVV10", "starting_structure": "a calculated one from the Alexandria database"}, "values": {"sites": {"Sc1": {"Vzz_1e21_V_per_m2": -0.62, "asymmetry": 0.2, "isotope": "45Sc", "quadrupole_coupling_size_MHz": 3.31, "highest_NQR_line_MHz": 0.707}, "Sc2": {"Vzz_1e21_V_per_m2": 0.57, "asymmetry": 0.34, "isotope": "45Sc", "quadrupole_coupling_size_MHz": 3.04, "highest_NQR_line_MHz": 0.645}, "Sn": {"Vzz_1e21_V_per_m2": null}, "Sb": {"Vzz_1e21_V_per_m2": 0.44, "asymmetry": 0.21, "Vzz_axis": "at 49° to its shortest bond (to Sc)", "isotope": "121Sb", "quadrupole_coupling_size_MHz": 5.83, "highest_NQR_line_MHz": 1.73}, "Te1": {"Vzz_1e21_V_per_m2": -0.93, "asymmetry": 0.08}, "Te2": {"Vzz_1e21_V_per_m2": 0.99, "asymmetry": 0.61}}}, "ground_state": {"method": "r²SCAN+rVV10", "program": "dft", "energy_above_hull_meV_per_atom": 24, "magnetic_order": "none"}, "notes_on_the_results": {"notes": ["In 10²¹ V/m², Vzz comes out as −0.37 (asymmetry 0.82) at Sn. That isn't given as a value, since it changes much with the k-points.", "At Sb, a coarser mesh of k-points changes the gradient by 10%.", "By Löwdin's projections, Sb's p orbital along the axis of Vzz holds 1.39 electrons, and the two across it 1.36 each on average. These counts move charge from anions to cations, so they compare only between sites with like neighbours, and to about 0.03 electron. In our tests an imbalance of under 0.2 electron followed the gradient poorly.", "At Sc1, Sc2, Te1 and Te2, a coarser mesh of k-points may change the gradient by up to a quarter, or by 0.04 × 10²¹ V/m² where it is small.", "Where the asymmetry is near 1, Vzz's sign and axis say little."]}, "run_times": {"this_property": ["r²SCAN+rVV10 single point with electric field gradients, 2 runs (8 atoms): 23 s (972 k-points) and 33 s (1,920 k-points) on 16 vCPUs (AMD EPYC).", "r²SCAN+rVV10 single point (8 atoms, 420 k-points): 19 s on 16 vCPUs (AMD EPYC).", "Together these used 20 vCPU-minutes."]}}